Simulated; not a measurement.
{"material": "amorphous Sn₁₄As₅Se₇₂Te₉", "nominal_atomic_percent": {"As": 5.0, "Se": 72.0, "Sn": 14.0, "Te": 9.0}, "how_its_cells_were_made": "A learned potential (a NEP) cooled 6 melts of about 100 atoms (starting temperature 1200 K) at 0.7 K/ps, under 0.3 GPa, and another, PET-MAD, annealed them. VASP, in r²SCAN+rVV10 without spin, then relaxed each glass's atoms and volume at 0 K. The melts were cooled under a load, which was chosen to bring six trial glasses near their measured densities. So fast a quench leaves more disorder than a real glass has, and the composition may really crystallise or unmix.", "cell": "Number 1 of 6. One cell's values scatter about the glass's.", "atoms_in_the_cell": {"As": 4, "Se": 71, "Sn": 14, "Te": 9}, "structure": {"method": "A learned potential's quench, last relaxed in r²SCAN+rVV10 by our DFT code.", "cubic_cell_side_angstrom": 14.49, "positions_angstrom": {"As": [[10.92, 8.82, 13.8], [7.63, 8.81, 10.33], [2.58, 12.08, 12.07], [2.37, 5.84, 13.92]], "Se": [[3.31, 10.96, 3.16], [0.72, 6.74, 8.76], [2.15, 11.21, 14.3], [1.16, 13.99, 12.18], [7.97, 10.98, 7.72], [8.0, 7.03, 0.78], [12.98, 12.04, 0.91], [13.79, 7.33, 10.53], [5.29, 9.57, 10.56], [0.84, 4.02, 2.05], [10.13, 5.26, 3.46], [11.28, 4.5, 10.31], [0.78, 12.87, 0.65], [8.04, 6.22, 2.97], [10.52, 7.75, 8.74], [2.39, 2.5, 1.19], [1.13, 3.26, 7.66], [7.28, 1.7, 13.89], [2.54, 9.96, 6.83], [12.28, 7.72, 0.96], [4.7, 5.57, 14.19], [1.92, 14.48, 9.98], [8.64, 10.55, 11.77], [12.34, 1.78, 5.59], [4.09, 5.93, 10.27], [10.91, 1.96, 7.45], [14.38, 12.87, 4.48], [7.59, 7.09, 12.03], [5.33, 9.52, 14.31], [14.25, 2.84, 12.39], [9.95, 13.32, 12.69], [6.75, 14.23, 7.07], [6.92, 6.1, 7.98], [13.92, 6.65, 3.54], [1.71, 9.2, 3.27], [13.85, 10.37, 7.39], [5.6, 13.43, 11.55], [1.26, 10.61, 10.68], [5.88, 2.34, 3.08], [9.81, 1.96, 2.69], [1.57, 1.09, 6.58], [2.33, 7.96, 12.92], [5.32, 2.4, 10.49], [8.72, 1.07, 9.69], [2.95, 7.67, 2.01], [8.7, 4.54, 7.54], [13.01, 13.81, 8.72], [2.26, 0.68, 2.66], [10.97, 9.36, 5.01], [5.73, 13.14, 5.26], [11.96, 10.99, 11.04], [10.36, 12.77, 5.95], [4.84, 9.54, 6.85], [7.41, 7.32, 6.03], [10.25, 10.35, 1.03], [12.89, 9.94, 12.92], [2.81, 7.67, 9.24], [11.26, 0.72, 13.19], [2.06, 5.98, 5.44], [7.52, 10.2, 3.71], [4.66, 7.1, 3.57], [9.22, 14.2, 2.91], [13.7, 6.57, 13.98], [13.19, 3.06, 1.84], [2.39, 12.33, 6.81], [5.38, 13.11, 1.33], [6.7, 4.37, 11.09], [10.25, 4.54, 13.93], [3.02, 4.52, 7.13], [12.54, 5.67, 6.88], [7.43, 12.34, 0.42]], "Sn": [[9.66, 2.15, 0.12], [11.65, 6.92, 4.76], [0.76, 12.34, 8.84], [9.25, 8.93, 6.87], [6.65, 14.4, 3.19], [8.88, 3.6, 9.99], [7.72, 9.64, 1.2], [4.93, 7.5, 12.39], [12.79, 4.19, 14.03], [6.31, 11.21, 12.6], [7.85, 0.15, 11.94], [5.12, 9.55, 4.3], [12.71, 13.75, 6.18], [12.59, 9.26, 9.25]], "Te": [[12.78, 13.82, 2.66], [12.43, 2.33, 9.54], [1.86, 4.37, 11.49], [14.35, 4.69, 5.29], [5.68, 2.07, 7.11], [7.29, 3.18, 5.18], [3.39, 1.56, 4.84], [3.63, 2.35, 12.32], [10.1, 12.23, 8.45]]}}, "density": {"method": "The volume that VASP's r²SCAN+rVV10 gave after the learned potential's quench.", "known_error": "It was about 4% under the measured density in 32 chalcogenide glasses and films.", "g_per_cm3": 4.76}, "thermal_conductivity": {"method": "Calculated by the harmonic theory of Allen and Feldman, in r²SCAN+rVV10 without spin, by our plane-wave PAW DFT code. That relaxed the cell's atoms again at its volume, to 0.003 eV/Å, and found its force constants by perturbation theory, at 300 eV and Γ. They were interpolated to 4×4×4 wavevectors, with the long-ranged forces of the Born charges. A mode's diffusivity sums its couplings to the others by the heat flux, and we gave that sum's delta function a Gaussian's standard deviation of 0.34 meV, which is four spacings of the lower half of the modes. The modes have Bose–Einstein statistics, and the structure is frozen at every temperature. Anharmonicity, the long free paths of sound waves, any electrons' heat and a film's interfaces are left out.", "known_error": "It usually reads low, and it failed its check on changes. For about 35 chalcogenide glasses and films at room temperature, it gave a median of about 0.75 of the measured value, and 0.6 to 1.15 for eight in ten. Most bulk selenides read about 0.7, as did Ge₂Sb₂Te₅, the best-measured film, while one laboratory's films and two Te-rich glasses mostly read high. It followed the changes among bulk Ge–Ga–Se glasses, but among like tellurides it did worse than assuming none. Other temperatures are unchecked, and many such glasses soften or crystallise below 600 K.", "at_300_k_w_per_m_k": 0.13, "along_x_y_and_z_at_300_k_w_per_m_k": [0.13, 0.122, 0.138], "by_temperature_w_per_m_k": {"100 K": 0.121, "150 K": 0.126, "200 K": 0.128, "250 K": 0.129, "300 K": 0.13, "400 K": 0.131, "500 K": 0.131, "600 K": 0.131}}, "dielectric_response": {"method": "Perturbation theory in r²SCAN+rVV10 by our DFT code, on one shifted k-point, with the ions' part from the harmonic modes at Γ. One soft mode can dominate that part in a cell.", "known_error": "These weren't checked against measurements, and defect levels in a quenched cell's gap can inflate them. In 99 chalcogenide cells the electronic constant was a median 6% above that of a method in VASP, and the static one 9%.", "electronic_dielectric_constant": 8.99, "static_dielectric_constant": 14.0, "mean_born_charges_e": {"As": 1.86, "Se": -0.86, "Sn": 3.12, "Te": 1.1}}, "run_times": ["r²SCAN+rVV10 relaxation, perturbation theory with a field and Allen–Feldman sums in our DFT code (98 atoms): 1,031 s on 16 vCPUs (AMD EPYC)."]}